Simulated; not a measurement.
{"formula": "Hf3GeO8", "space_group": "I-42m", "property": "point defect", "of": {"defect": "interstitial Ge"}, "method": {"name": "r²SCAN supercell at one k-point, searched from several starting structures in PBEsol, corrected for its size, and set against HSE06's band edges", "program": "VASP 6.6.1, with our DFT code for the band edges and the permittivity, and pydefect 0.10.1 for the correction", "known_error": "This sort of defect wasn't checked systematically, but donors' levels deeper than 0.1 eV were 0.4 eV from measured ones on average, and anion vacancies' 0.6 eV; formation energies were 0.5 eV off for Schottky and Frenkel pairs, nearly all in halides, and a like calculation of neutral oxygen vacancies was 0.8 eV off."}, "notes": ["Charges from +4 to −4 were calculated, in a supercell of 60 atoms whose images lie 9.5 Å apart. There, at one mean-value k-point, away from Γ, VASP relaxed 30 defect structures with PBEsol, and then, with r²SCAN, the best at each charge that the defect held. A relaxation stops, often at its first step in the second functional, once it is predicted to gain under 4 meV more in the first or 8 meV in the second, and that gain is counted. One that runs out of steps may have up to 50 meV left. The size correction (after Kumagai and Oba) uses a static permittivity of 15 to 26 by axis.", "The remaining notes are on the crystal's structure and ground state.", "The gap in r²SCAN is typically 20 to 30% too narrow, by our tests."], "caution": "Some of these results are doubtful; see the notes after them.", "structure": {"cell": {"a": 4.984, "c": 10.442}, "sites": [["Hf", "2a", 0, 0, 0], ["Hf", "4d", 0, 0.5, 0.25], ["Ge", "2b", 0, 0, 0.5], ["O", "8i", 0.1966, 0.1966, 0.1599], ["O", "8i", 0.2148, 0.2148, 0.4113]], "relaxed_in": "r²SCAN", "starting_structure": "a calculated one from the Materials Project"}, "values": {"host_band_gap_eV": 6.38, "stable_charges": [4, 2, 0, -2], "further_charges_may_be_stable": true, "transition_levels": [{"charges": "+4/+2", "above_valence_band_eV": 3.24, "below_conduction_band_eV": 3.14}, {"charges": "+2/0", "above_valence_band_eV": 3.65, "below_conduction_band_eV": 2.73}, {"charges": "0/-2", "above_valence_band_eV": 4.36, "below_conduction_band_eV": 2.02}], "formation_energy_with_fermi_level_at_valence_band_top_eV": {"+4": -6.64, "+3": -2.55, "+2": -0.15, "+1": 4.33, "0": 7.15, "-1": 11.63, "-2": 15.88}, "formation_energy_with_fermi_level_in_mid_gap_eV": 6.12, "growth_for_these_energies": {"favours_the_defect": "most", "chemical_potentials_from_elements_at_0_K_eV": {"Ge": 0.0}, "in_equilibrium_with": ["the phases into which the crystal would decompose, in its place", "elemental Ge"]}, "opposite_growth": {"chemical_potentials_from_elements_at_0_K_eV": {"Ge": -3.36}, "in_equilibrium_with": ["the phases into which the crystal would decompose, in its place", "O₂ gas at 1000 K and 1 bar", "solid HfO₂ from the Materials Project"], "adds_to_formation_energy_eV": 3.36}, "capture_of_a_carrier": {"charge_before": -2, "captures": "hole", "zero_phonon_line_eV": 4.25, "relaxation_energy_eV": 0.91, "mean_phonon_energy_meV": 53, "huang_rhys_factor": 17.3, "classical_barrier_to_nonradiative_capture_eV": 3.07, "emission_peak_if_radiative_eV": 3.34, "emission_width_at_300_K_eV": 0.59}}, "ground_state": {"method": "r²SCAN", "program": "our DFT code", "energy_above_hull_meV_per_atom": 12, "magnetic_order": "none"}, "notes_on_the_results": {"notes": ["Aligned by the mean electrostatic potential, HSE06's valence-band top lies 0.73 eV below r²SCAN's, and its conduction-band bottom 0.47 eV above r²SCAN's, whose gap is 5.18 eV with the supercell's settings. These values leave out spin–orbit coupling, which narrows the ground state's gap by 0.04 eV. Unless it is said below, a deep level stays put while those edges move, so its depth changes by that edge's shift.", "The level (+4/+2) takes more than one electron at once (negative U), and there the charge +3 lies 0.85 eV higher. The level (+2/0) takes more than one electron at once (negative U), and there the charge +1 lies 0.83 eV higher. The level (0/−2) takes more than one electron at once (negative U), and there the charge −1 lies 0.11 eV higher.", "At a charge of +2, it has 5 O at 1.89 to 2.07 Å and 1 Ge at 2.24 Å, and one O atom has moved 1.0 Å away from it. At a charge of +4, it has 6 O at 1.84 to 1.98 Å, and one Hf atom has moved 1.2 Å away from it. At a charge of 0, it has 3 O at 1.92 to 2.07 Å and 1 Ge at 2.22 Å, and one O atom has moved 1.0 Å away from it. At a charge of −2, it has 1 O at 1.90 Å and 1 Ge at 2.21 Å, and 2 O atoms have moved 1.0 to 1.1 Å away from it. At a charge of −4, it has 1 O at 1.90 Å and 1 Ge at 2.23 Å, and 2 O atoms have moved 0.9 to 1.1 Å away from it.", "These energies put the crystal 12 meV per atom above its competing phases of other formulas, which is within the functional's error, so it is taken as level with them, which narrows the chemical potentials' range or fixes them.", "At a charge of −2 the defect can capture a hole from the valence-band top, which frees 4.25 eV. The atoms then move, by 2.9 amu^½ Å in mass-weighted distance, and give 0.91 eV to phonons, so the emission peaks at 3.34 eV. Of that relaxation, 0.39 eV is the correction for the cell's size, mostly for the ions' polarisation beyond it. The motion and its forces are only those within the cell. By the forces that set off that motion, the phonons' mean energy is 53 meV, and so the Huang–Rhys factor is 17. That makes the band 0.51 eV wide at half its height in the cold, and 0.59 eV at 300 K. The two states' parabolas cross 3.1 eV up, which is the classical barrier to capture without light. Any error in HSE06's gap passes into these energies. This capture is at the level (−1/−2), 4.25 eV above the valence-band top and 2.14 eV below the conduction-band bottom. That isn't among the levels above, since the state at a charge of −1 misses being stable by 0.11 eV where it comes nearest. In that state, with one unpaired electron and 53% of the atoms' spin on one Ge and one Hf, it has 1 O at 1.86 Å and 1 Ge at 2.22 Å, and 2 O atoms have moved 1.0 Å away from it. Stiff modes rule the phonons' mean energy, so the Huang–Rhys factor is a lower bound. The hole is taken from its band's edge, though by this method it first traps itself in this crystal, by 0.49 eV, which would lower the zero-phonon line by as much. In our tests in GaN, this method's emission peaks were 0.15 to 0.9 eV too low.", "At a charge of +3 and 0 at least one starting structure didn't settle, or rearranged the whole cell, and is left out.", "At a charge of −4, but for the move of the conduction-band bottom to HSE06's, electrons are bound hardly more deeply than in the perfect crystal, if at all, and may lie on the host. So that charge isn't counted. Whether a charge more negative than −2 is stable isn't known, since that turns on an energy that this method can't give.", "These numbers aren't settled, and are only for information. With the Fermi level at the valence-band top, the formation energy came out at 21.54 eV at a charge of −3 and 26.30 eV at −4. Counted from the valence-band top, the runs put the level (−2/−4) at 5.21 eV.", "O₂ is taken as no richer than at 1000 K and 1 bar, and all else is at 0 K. With the Fermi level less than 1.66 eV above the valence-band top its energy is below zero, so it would form until it had pushed the Fermi level back.", "The size correction reaches 2.3 eV, so the energy at a charge of +4 and +3 is less sure. Each charge's spin was chosen in PBEsol, at a k-point that splits degenerate levels, so a higher one may be the true one. Only its likeliest places were calculated, so a lower one may have been missed. Only the nearest neighbours are listed, so longer bonds may be left out. HSE06 often makes so wide a gap too narrow, by a few tenths of an eV or, in the widest, by over 2 eV, so levels may lie further from one edge or both than is given, and one just inside the true gap may be missed. The edges' error also passes into the formation energies of charged states, and of those with a shallow or localised carrier."]}, "run_times": {"this_property": ["Our DFT code, HSE06 single point with band energies (12 atoms, 75 k-points, bands at 6 k-points): 70 s on 16 vCPUs (AMD EPYC).", "Our DFT code, r²SCAN single point with band energies (12 atoms, 147 k-points, bands at 4 k-points): 12 s on 4 vCPUs (Intel Xeon Platinum 8259CL).", "Our DFT code, r²SCAN DFPT Γ-point phonons, permittivity and Born charges with their ground state (12 atoms, 75 k-points, further k-points of its own for the field's response): 65 s on 4 vCPUs (Intel Xeon 6975P-C).", "pydefect, finite-size charge corrections, 37 runs: 2 to 4 s each on 4 vCPUs, summing to 89 s.", "Its runs, timed or not, include those on the perfect crystal, and any on an element, but not those behind its hull of competing phases."]}}